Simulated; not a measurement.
{"series": "Ge on La's site in different crystals", "what_changes": "the host, in order of its band gap", "about": "These values are gathered from the members' own records, and the series may have further members that aren't given here. A pair of members is compared in the methods that have both. The methods disagree on it if two put it in opposite orders, each by more than any stated margin, and it's otherwise too close to tell if one is within that margin. Signs are counted likewise. A percentage is null where the mean size is within the margin. Agreement between methods doesn't show that they're right.", "quantities": [{"quantity": "the donor level, at which it stops being positive, in eV below the conduction-band bottom", "methods_and_checks": ["Each member is one guest atom in a supercell at one k-point, corrected for the cell's size, and usually by a larger cell in r²SCAN, which in narrow gaps has four. With VASP its structures were searched for in PBEsol and relaxed in r²SCAN, with rVV10 where that is named. The hybrids HSE06 and DD-RSH-CAM, in our DFT code, start mainly from those and from each other's, and r²SCAN's levels are set against HSE06's band edges, so the three aren't independent. Spin–orbit coupling is left out. Where an element has several sites, members may be on different ones. A value that isn't settled is left out, and the members' own records have further doubts. On 104 measured levels r²SCAN was 14% of the gap off on average, which passed our mark. It missed on 3d metals on a site and in Ge. On 105 measured levels HSE06 was 13% of the gap off on average, which passed our mark. It missed on 3d metals on a site, on interstitials and in Ge. On 98 measured levels DD-RSH-CAM was 16% of the gap off on average, which passed our mark. It missed on 3d metals on a site, on interstitials, in Ge, on single acceptors, on interstitial hydrogen and on 3d metals. The tests of the method as it's run here weren't blind: the calculation, and our rules for which values count, were refined after results on those cases had been seen, though nothing was fitted to them. In earlier blind tests against measurement, all three passed our mark on hydrogen and missed it on single donors, and r²SCAN passed it on 3d metals and missed it on single acceptors. A level in the gap is never negative, so the tally of signs says nothing here."], "members": [{"member": "La2O3 (Ia-3)", "note": "It is (+1/−1) in each method.", "r²SCAN": 2.0, "HSE06": 1.89, "DD-RSH-CAM": 2.1}, {"member": "La2O3 (P-3m1)", "note": "It is (+1/−1) in each method. It was also given starting structures that our other runs suggested, which other members may have lacked.", "r²SCAN": 2.05, "HSE06": 1.85, "DD-RSH-CAM": 2.02}, {"member": "LaAlO3 (R-3c)", "note": "It is (+1/−1) in each method.", "r²SCAN": 3.31, "HSE06": 3.31, "DD-RSH-CAM": 3.41}], "agreement": {"margin": 0.05, "all methods": {"on_each_member's_sign": {"agree": 3, "disagree": 0}, "on_each_pair's_order": {"agree": 2, "disagree": 0, "too_close_to_tell": 1}}, "HSE06 against r²SCAN": {"on_each_member's_sign": {"agree": 3, "disagree": 0}, "on_each_pair's_order": {"agree": 2, "disagree": 0, "too_close_to_tell": 1}, "mean_difference": -0.103, "mean_absolute_difference_as_percent_of_the_mean_size": 4.2, "mean_absolute_difference_in_changes_between_members_as_percent_of_their_mean_size": 15.3}, "DD-RSH-CAM against r²SCAN": {"on_each_member's_sign": {"agree": 3, "disagree": 0}, "on_each_pair's_order": {"agree": 2, "disagree": 0, "too_close_to_tell": 1}, "mean_difference": 0.0567, "mean_absolute_difference_as_percent_of_the_mean_size": 3.1, "mean_absolute_difference_in_changes_between_members_as_percent_of_their_mean_size": 9.9}}}, {"quantity": "the acceptor level, at which it turns negative, in eV above the valence-band top", "methods_and_checks": ["Each member is one guest atom in a supercell at one k-point, corrected for the cell's size, and usually by a larger cell in r²SCAN, which in narrow gaps has four. With VASP its structures were searched for in PBEsol and relaxed in r²SCAN, with rVV10 where that is named. The hybrids HSE06 and DD-RSH-CAM, in our DFT code, start mainly from those and from each other's, and r²SCAN's levels are set against HSE06's band edges, so the three aren't independent. Spin–orbit coupling is left out. Where an element has several sites, members may be on different ones. A value that isn't settled is left out, and the members' own records have further doubts. On 104 measured levels r²SCAN was 14% of the gap off on average, which passed our mark. It missed on 3d metals on a site and in Ge. On 105 measured levels HSE06 was 13% of the gap off on average, which passed our mark. It missed on 3d metals on a site, on interstitials and in Ge. On 98 measured levels DD-RSH-CAM was 16% of the gap off on average, which passed our mark. It missed on 3d metals on a site, on interstitials, in Ge, on single acceptors, on interstitial hydrogen and on 3d metals. The tests of the method as it's run here weren't blind: the calculation, and our rules for which values count, were refined after results on those cases had been seen, though nothing was fitted to them. In earlier blind tests against measurement, all three passed our mark on hydrogen and missed it on single donors, and r²SCAN passed it on 3d metals and missed it on single acceptors. A level in the gap is never negative, so the tally of signs says nothing here."], "members": [{"member": "La2O3 (Ia-3)", "note": "It is (+1/−1) in each method.", "r²SCAN": 2.92, "HSE06": 3.06, "DD-RSH-CAM": 4.12}, {"member": "La2O3 (P-3m1)", "note": "It is (+1/−1) in each method. It was also given starting structures that our other runs suggested, which other members may have lacked.", "r²SCAN": 3.24, "HSE06": 3.38, "DD-RSH-CAM": 4.22}, {"member": "LaAlO3 (R-3c)", "note": "It is (+1/−1) in each method.", "r²SCAN": 2.01, "HSE06": 2.17, "DD-RSH-CAM": 3.0}], "agreement": {"margin": 0.05, "all methods": {"on_each_member's_sign": {"agree": 3, "disagree": 0}, "on_each_pair's_order": {"agree": 3, "disagree": 0}}, "HSE06 against r²SCAN": {"on_each_member's_sign": {"agree": 3, "disagree": 0}, "on_each_pair's_order": {"agree": 3, "disagree": 0}, "mean_difference": 0.147, "mean_absolute_difference_as_percent_of_the_mean_size": 5.4, "mean_absolute_difference_in_changes_between_members_as_percent_of_their_mean_size": 1.6}, "DD-RSH-CAM against r²SCAN": {"on_each_member's_sign": {"agree": 3, "disagree": 0}, "on_each_pair's_order": {"agree": 3, "disagree": 0}, "mean_difference": 1.06, "mean_absolute_difference_as_percent_of_the_mean_size": 38.8, "mean_absolute_difference_in_changes_between_members_as_percent_of_their_mean_size": 17.9}}}, {"quantity": "formation energy from the elements at 0 K, with the Fermi level in mid-gap, in eV", "methods_and_checks": ["The guest comes from its element at 0 K, and any atom that it replaces returns to its own, so no compound limits their chemical potentials. The Fermi level is in the middle of HSE06's gap, and each method has its own lowest charge there. The elements have r²SCAN's structures and magnetic orders in each method, but for weak moments and moves worth under 0.05 eV, and any change that r²SCAN found in a larger supercell is added in each. Unless it's noted otherwise, the r²SCAN and rev-vdW-DF2 values are VASP's, shifted by our DFT code's difference from it on single points in r²SCAN. The HSE06 value comes from the same code and supercells as its levels, with no dispersion forces. The rev-vdW-DF2 value comes from single points in VASP on r²SCAN's structures and spins, at each charge within 0.5 eV of the lowest in r²SCAN. HSE06's and rev-vdW-DF2's formation energies haven't been checked against measurements."], "members": [{"member": "La2O3 (Ia-3)", "note": "HSE06's value rests on elemental La, and a hybrid is poorly suited to a metal with partly filled d bands. The shift of VASP's values is 0.21 eV downwards.", "r²SCAN": 6.08, "HSE06": 5.86, "rev-vdW-DF2": 6.2}, {"member": "La2O3 (P-3m1)", "note": "HSE06's value rests on elemental La, and a hybrid is poorly suited to a metal with partly filled d bands. The shift of VASP's values is 0.26 eV downwards. It was also given starting structures that our other runs suggested, which other members may have lacked.", "r²SCAN": 5.23, "HSE06": 4.98, "rev-vdW-DF2": 5.42}, {"member": "LaAlO3 (R-3c)", "note": "HSE06's value rests on elemental La, and a hybrid is poorly suited to a metal with partly filled d bands.", "r²SCAN": 7.81, "HSE06": 7.56, "rev-vdW-DF2": 7.02}], "agreement": {"margin": 0.1, "all methods": {"on_each_member's_sign": {"agree": 3, "disagree": 0}, "on_each_pair's_order": {"agree": 3, "disagree": 0}}, "HSE06 against r²SCAN": {"on_each_member's_sign": {"agree": 3, "disagree": 0}, "on_each_pair's_order": {"agree": 3, "disagree": 0}, "mean_difference": -0.24, "mean_absolute_difference_as_percent_of_the_mean_size": 3.8, "mean_absolute_difference_in_changes_between_members_as_percent_of_their_mean_size": 1.2}, "rev-vdW-DF2 against r²SCAN": {"on_each_member's_sign": {"agree": 3, "disagree": 0}, "on_each_pair's_order": {"agree": 3, "disagree": 0}, "mean_difference": -0.16, "mean_absolute_difference_as_percent_of_the_mean_size": 5.8, "mean_absolute_difference_in_changes_between_members_as_percent_of_their_mean_size": 38.0}}}]}